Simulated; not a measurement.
{"material": "amorphous Sn₅₂Zn₃₅W₁₃ oxide", "nominal_atomic_percent": {"O": 64.03, "Sn": 18.71, "W": 4.68, "Zn": 12.59}, "how_its_cells_were_made": "The learned potential PET-MAD-S 1.6 cooled 6 melts of about 102 atoms (starting temperature 3100 to 3700 K) at 69 to 81 K/ps, with its pressure corrected to DFT's, to 45% of their starting temperature, and then to 300 K in a few ps. VASP, in r²SCAN+rVV10 without spin, then relaxed each glass's atoms and volume at 0 K. Springs kept the hot anions from pairing. So fast a quench leaves more disorder than a real glass has, and the composition may really crystallise or unmix.", "cell": "Number 5 of 6. One cell's values scatter about the glass's.", "atoms_in_the_cell": {"O": 66, "Sn": 19, "W": 5, "Zn": 13}, "structure": {"method": "A learned potential's quench, last relaxed in r²SCAN+rVV10 by our DFT code.", "cubic_cell_side_angstrom": 10.853, "positions_angstrom": {"O": [[6.32, 5.25, 3.63], [2.26, 7.39, 7.55], [9.79, 0.76, 8.9], [8.29, 8.96, 9.58], [5.08, 2.41, 3.69], [8.37, 5.22, 5.61], [0.42, 1.86, 5.99], [3.0, 0.95, 5.23], [6.96, 9.19, 7.24], [8.26, 2.46, 10.58], [10.79, 9.91, 0.25], [9.72, 8.78, 3.13], [1.36, 9.34, 5.26], [10.47, 7.19, 6.05], [0.98, 2.51, 8.62], [9.68, 9.59, 6.87], [7.16, 1.17, 3.03], [7.23, 10.03, 4.69], [2.18, 9.27, 2.25], [0.86, 0.52, 3.16], [1.51, 10.35, 8.07], [3.25, 0.96, 2.28], [1.45, 4.98, 9.04], [9.8, 4.1, 7.78], [2.71, 6.34, 4.97], [5.73, 0.85, 5.91], [0.96, 3.25, 3.37], [4.55, 10.03, 3.89], [8.22, 1.36, 6.99], [6.77, 6.2, 9.92], [5.87, 3.58, 6.09], [8.6, 6.53, 7.9], [9.68, 1.83, 2.1], [0.72, 3.82, 0.73], [9.28, 5.57, 2.84], [5.66, 5.05, 0.79], [1.67, 1.1, 0.35], [6.23, 3.49, 9.24], [3.58, 3.2, 10.02], [0.86, 6.92, 0.38], [7.97, 10.8, 0.89], [5.72, 6.44, 7.13], [6.61, 7.86, 1.75], [7.42, 3.57, 1.86], [5.01, 10.07, 1.24], [5.11, 7.75, 4.92], [4.11, 9.12, 6.96], [8.82, 2.81, 4.64], [3.35, 4.01, 2.16], [3.63, 4.83, 7.6], [4.11, 7.18, 1.61], [0.42, 4.82, 5.54], [9.21, 7.17, 0.87], [3.9, 0.41, 9.76], [2.97, 3.76, 5.02], [7.92, 7.54, 4.59], [5.51, 8.32, 9.99], [3.32, 2.25, 7.45], [1.24, 5.88, 2.83], [2.68, 8.88, 10.26], [6.63, 0.31, 9.33], [9.39, 0.3, 4.62], [5.77, 1.92, 0.94], [3.81, 6.25, 9.94], [0.12, 7.75, 8.75], [9.38, 4.87, 10.61]], "Sn": [[5.61, 9.64, 5.77], [2.44, 10.38, 3.96], [3.03, 10.39, 0.63], [8.19, 10.49, 8.22], [7.43, 4.41, 10.67], [10.6, 5.5, 1.33], [10.55, 1.84, 4.09], [10.04, 2.14, 7.48], [4.38, 2.4, 5.64], [0.74, 8.7, 7.06], [8.3, 7.36, 2.63], [5.23, 0.69, 2.58], [3.88, 7.08, 6.49], [2.0, 2.6, 1.68], [10.03, 8.28, 10.36], [7.59, 1.23, 5.06], [9.07, 9.18, 5.01], [5.34, 1.76, 9.81], [5.33, 3.99, 2.46]], "W": [[8.09, 1.66, 1.34], [5.13, 6.8, 0.07], [2.65, 3.67, 8.58], [1.75, 4.9, 4.39], [9.6, 5.71, 6.74]], "Zn": [[10.84, 9.99, 2.13], [10.79, 3.87, 9.75], [0.64, 0.36, 9.73], [5.12, 8.26, 2.95], [1.92, 6.98, 9.5], [1.95, 0.88, 6.84], [5.69, 4.54, 7.7], [2.17, 7.35, 1.77], [6.97, 7.6, 8.46], [6.51, 6.27, 5.27], [8.09, 4.31, 3.7], [3.44, 9.67, 8.65], [6.62, 9.69, 10.85]]}}, "density": {"method": "The volume that VASP's r²SCAN+rVV10 gave after the learned potential's quench.", "known_error": "It was 4% from the measured density (root mean square) in 45 oxide glasses and dense films.", "g_per_cm3": 6.6}, "thermal_conductivity": {"method": "Calculated by the harmonic theory of Allen and Feldman, in r²SCAN+rVV10 without spin, by our plane-wave PAW DFT code. That relaxed the cell's atoms again at its volume, to 0.003 eV/Å, and found its force constants by perturbation theory, at 500 eV and Γ. They were interpolated to 4×4×4 wavevectors, with the long-ranged forces of the Born charges. A mode's diffusivity sums its couplings to the others by the heat flux, and we gave that sum's delta function a Gaussian's standard deviation of 0.98 meV, which is four spacings of the lower half of the modes. The modes have Bose–Einstein statistics, and the structure is frozen at every temperature. Anharmonicity, the long free paths of sound waves, any electrons' heat and a film's interfaces are left out.", "known_error": "It usually reads low, and it failed its check on films. For about 55 bulk oxide glasses at room temperature, it gave a median 0.8 of the measured value, and 0.65 to 1.1 for eight in ten. About a quarter of those were measured as diffusivities, which we multiplied by our own heat capacities. For 19 oxide and nitride films the median was 0.8 too, but that range was 0.5 to 1.6, and it predicted the changes between one laboratory's films no better than assuming none. In–Zn and In–Ga–Zn oxides read 0.45 to 0.75, and no oxide of Hf or Zr could be checked. Other temperatures are nearly unchecked, and the cold values can be much lower still, as Si₃N₄'s was at 100 K.", "at_300_k_w_per_m_k": 0.76, "along_x_y_and_z_at_300_k_w_per_m_k": [0.731, 0.777, 0.772], "by_temperature_w_per_m_k": {"100 K": 0.428, "150 K": 0.562, "200 K": 0.653, "250 K": 0.716, "300 K": 0.76, "400 K": 0.815, "500 K": 0.846, "600 K": 0.864}}, "dielectric_response": {"method": "Perturbation theory in r²SCAN+rVV10 by our DFT code, on a shifted 2×2×2 mesh, with the ions' part from the harmonic modes at Γ. One soft mode can dominate that part in a cell.", "known_error": "These weren't themselves checked against measurements. In 356 oxide cells both constants were a median 2% above those of a method in VASP, whose static constant erred by about 25% against measured oxides. That one was 1.6 to 1.8 times too high for five of nine films with much La or Zr, and only 0.4 to 0.6 of the four highest measured constants, those of Nb₂O₅, SrTa₂O₆, LaLuO₃ and a bismuth borate.", "electronic_dielectric_constant": 4.32, "static_dielectric_constant": 15.6, "mean_born_charges_e": {"O": -2.07, "Sn": 4.14, "W": 5.49, "Zn": 2.34}}, "run_times": ["r²SCAN+rVV10 relaxation, perturbation theory with a field and Allen–Feldman sums in our DFT code (103 atoms): 632 s on 16 vCPUs (AMD EPYC)."]}